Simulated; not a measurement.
{"film": "amorphous In–Ga–Zn oxide (In:Ga:Zn = 4:1:1)", "defect": "one H in an oxygen vacancy", "method": "Plane-wave PAW DFT in VASP 6.6.1, with the potentials In_d, Ga_d_GW, Zn, O and H, at 450 eV, in a periodic amorphous cell of about 72 metal atoms, made self-consistent at the one k-point (¼, ¼, ¼). Each run begins with a rough one in PBEsol, which in a charged cell gives a BRMIX warning, as it starts from neutral atoms. Every run is a single point at a structure that r²SCAN relaxed in our DFT code, in a cell that a learned potential had quenched. A defect's structure is a minimum from a search about one site. It needn't be the lowest there, nor its charge the stable one. The cell has one defect for about 100 O, and a uniform background cancels any charge. Its O are matched to the perfect film's by the least movement, which also names any vacant site, and a distance from the defect is from the nearest of that site and its H. r²SCAN and LAK are meta-GGAs, and HSE06 is a screened hybrid. A quadrupole coupling, as NMR sees it, is C_Q = eQV_zz/h, where V_zz is the largest principal value in size of the electric field gradient at the nucleus, with the atoms at rest and no spin. η is that tensor's asymmetry, from 0 to 1, and near 1 the sign of C_Q means little. Q is 2.85783 for ²H, −25.58 for ¹⁷O, 772 for ¹¹⁵In, 107 for ⁷¹Ga and 122 for ⁶⁷Zn, in mb (Pyykkö, Mol. Phys. 116, 1328, 2018), the last good to 8%. The cores are frozen, so their polarisation is left out. The atoms described are any H, any hydroxyl's O, the nearest metal to any H on metal and, where electrons are trapped, the nearby metal or pair of metals whose spheres gain most s electrons in r²SCAN. Beside an H, those must also match the metals that hold the electrons in our DFT code. If that leaves no O or no metal, the most changed one is added, which is that within 4 Å whose 1s level the defect moves most, up or down. In, Ga and Zn count as bonded to O within 2.65, 2.35 and 2.5 Å, and to H within 2.45, 2.2 and 2.25, and H to O within 1.3.", "film's_making": "The film is modelled by 7 cubic, periodic and stoichiometric cells of 174 atoms, with no surface and no hydrogen of their own. A learned potential cooled each from a melt, at 10 K/ps from 1,900 to 700 K, at no pressure. 1 more of this film's cells was dropped for beginning to crystallise. r²SCAN relaxed the cells to zero pressure, though a cube keeps a shear stress of about 1 GPa, and aged them: it put a vacancy (neutral, and +2) or a proton at each O, or a hydride beside each metal atom, relaxed, undid that and relaxed again, and kept any form that was over 0.04 eV lower with no O–O or metal–metal bond. A wider search can still find lower ones. A sputtered or ALD film isn't made so, and its structure may differ.", "known_errors": "Against PySCF's r²SCAN with all electrons in 11 small molecules, the gradients at In, Ga and Zn were on average 10 to 12% too small with the usual potentials, and 2 to 4% with semicore ones, which free the next s and p shells. With either they were about 4% too small at O, and 3% too large at H. In four cells of amorphous InGaZnO₄, semicore potentials raised In's by 10%, Ga's by 9% and Zn's by 4%. No value here is corrected for that. In five defects' cells with the usual potentials, a cutoff of 600 eV or four k-points moved an element's in r²SCAN by under 1% on average. No larger cell was tried, and no second code has repeated a film.", "lab_check": "Against seven measured couplings of Zn, Ga and O in crystalline oxides and hydroxides, r²SCAN's median miss was 20%, which misses our bar of 15%, LAK's 20% and HSE06's 18%. r²SCAN's were 20 to 26% too small at three Ga, 43% at the one Zn, and up to 17% too large at three O. With semicore potentials, which we tried afterwards, its median miss was 18%. We found none at In or H, or in a film.", "series": "Quadrupole couplings: single H atoms in oxygen vacancies in amorphous In–Ga–Zn oxide (In:Ga:Zn = 4:1:1)", "cell": {"name": "cell 4, site 98", "atoms_with_no_defect": "In48 Ga12 Zn12 O102", "side_Å": 13.05, "film's_density_g/cm³": 6.37}, "charge": "−1", "hydrogen_is": "H on metal", "metals_about_the_vacant_site_in_the_perfect_film": "In3Zn", "atoms_within_4_Å_of_the_defect_or_described_below,_by_their_numbers_in_this_cell,_xyz_in_Å": "the vacant site: 0.47 1.45 2.07; H 173: 0.00 0.00 0.00; Zn 62: 0.63 -1.37 0.65; Ga 54: 2.08 1.03 1.76; In 3: -0.14 0.63 3.45; In 22: 0.48 1.39 -1.28; O 102: -1.70 1.27 -1.00; In 17: -1.73 2.07 0.94; O 142: 2.12 1.99 0.07; O 156: 0.09 2.48 4.61; O 143: 2.72 3.02 2.42; O 110: 2.54 -0.64 0.90; O 115: 1.93 0.01 -2.10; In 37: -2.52 -0.59 -1.21; O 95: 0.85 -2.63 -0.76; O 157: -0.28 3.26 -0.09; In 39: 1.39 3.99 0.96; O 130: -2.36 1.10 2.76; O 98: 0.04 -1.67 2.45; Zn 61: 0.88 -1.61 -2.47; O 76: -2.65 -1.32 0.98; O 73: -1.16 -1.62 -2.41; In 32: 1.83 3.57 4.22; O 107: 0.64 4.72 2.84; O 136: 3.68 0.72 2.87; O 118: 1.06 -0.09 5.07; O 89: -2.29 3.64 2.13; Zn 69: 3.53 -0.35 -0.79; O 117: -0.09 1.99 -3.19; Zn 63: 2.94 0.21 4.64; O 149: -1.57 -0.71 4.57; O 133: -3.74 1.32 0.49", "about_this_form": ["A wider search in r²SCAN has since found a lower form at this site and charge.", "Its H is bonded as at charge +1, and metals nearby trap the two further electrons. Except in Ga-rich films with no In, such forms nearly always lie over their site's form at +1 in HSE06, even with the Fermi level at the conduction edge."], "nuclei": [{"nucleus": "²H of atom 173", "is": "an H on metal", "neighbours_(and_how_many_O_each_metal_has)": "Zn at 1.64 Å (3 O), In at 1.95 Å (5 O); nearest O at 2.35 and 2.77 Å", "C_Q_MHz": {"r²SCAN": 0.068, "LAK": 0.069, "HSE06": 0.07}, "η": {"r²SCAN": 0.18, "LAK": 0.18, "HSE06": 0.18}}, {"nucleus": "¹⁷O of atom 133", "is": "the most changed O within 4 Å", "neighbours_(and_how_many_O_each_metal_has)": "Ga at 1.96 Å (5 O), In at 2.19 Å (6 O), In at 2.19 Å (5 O), In at 2.32 Å (7 O)", "from_the_defect_Å": 3.99, "in_the_perfect_film": "In at 2.13 Å (6 O), In at 2.14 Å (6 O), In at 2.20 Å (6 O)", "moved_from_there_Å": 0.78, "in_the_perfect_film_in_r²SCAN": {"C_Q_MHz": 1.81, "η": 0.82}, "C_Q_MHz": {"r²SCAN": -2.38, "LAK": -2.32, "HSE06": -2.39}, "η": {"r²SCAN": 0.84, "LAK": 0.77, "HSE06": 0.94}}, {"nucleus": "⁶⁷Zn of atom 62", "is": "the nearest metal to an H on metal", "neighbours": "O at 1.91, 1.91 and 2.06 Å; H at 1.64 Å; nearest metal Ga at 3.01 Å", "from_the_defect_Å": 1.64, "in_the_perfect_film": "O at 1.93, 1.93, 2.02 and 2.11 Å; nearest metal Ga at 3.08 Å", "moved_from_there_Å": 0.2, "in_the_perfect_film_in_r²SCAN": {"C_Q_MHz": -20.3, "η": 0.74}, "C_Q_MHz": {"r²SCAN": -18.3, "LAK": -18.4, "HSE06": -19.0}, "η": {"r²SCAN": 0.95, "LAK": 0.98, "HSE06": 0.94}}, {"nucleus": "¹¹⁵In of atom 3", "is": "a metal with a share of the trapped electrons", "neighbours": "O at 2.15, 2.20, 2.26, 2.37 and 2.51 Å; nearest metal Ga at 2.81 Å", "from_the_defect_Å": 1.71, "in_the_perfect_film": "O at 2.07, 2.10, 2.13, 2.17, 2.27 and 2.49 Å; nearest metal In at 3.18 Å", "moved_from_there_Å": 0.4, "s_electrons_gained_in_r²SCAN": 0.09, "in_the_perfect_film_in_r²SCAN": {"C_Q_MHz": 219, "η": 0.83}, "C_Q_MHz": {"r²SCAN": -190, "LAK": -205, "HSE06": -205}, "η": {"r²SCAN": 0.32, "LAK": 0.28, "HSE06": 0.31}}, {"nucleus": "⁷¹Ga of atom 54", "is": "a metal with a share of the trapped electrons", "neighbours": "O at 1.94, 1.95, 1.97 and 2.19 Å; nearest metal In at 2.81 Å", "from_the_defect_Å": 1.69, "in_the_perfect_film": "O at 1.85, 1.89, 1.90, 1.91 and 2.13 Å; nearest metal Ga at 2.88 Å", "moved_from_there_Å": 0.22, "s_electrons_gained_in_r²SCAN": 0.08, "in_the_perfect_film_in_r²SCAN": {"C_Q_MHz": 13.6, "η": 0.98}, "C_Q_MHz": {"r²SCAN": 8.9, "LAK": -9.7, "HSE06": 9.0}, "η": {"r²SCAN": 0.81, "LAK": 0.97, "HSE06": 0.83}}], "other_atoms_within_4_Å": {"columns": "the atom (and its neighbours), its distance from the defect in Å, C_Q in MHz in the perfect film in r²SCAN, the same here in r²SCAN, LAK and HSE06, and η here in r²SCAN", "rows": ["In 22 (5 O and 1 H, was 5 O) 1.95 146 193 191 202 0.69", "O 102 (In4, was In3Zn) 2.35 1.50 -2.21 -2.07 -2.36 0.61", "In 17 (5 O, was 6 O) 2.55 108 401 397 419 0.48", "O 142 (In3Ga) 2.65 2.02 2.52 2.42 2.55 0.69", "O 156 (In3) 2.77 -3.66 3.19 -3.01 3.36 0.99", "O 143 (In2Ga2) 2.77 3.07 2.78 2.64 2.95 0.55", "O 110 (InGaZn2) 2.77 -2.02 -2.37 -2.19 -2.38 0.50", "O 115 (In2Zn2) 2.85 1.98 1.91 1.79 2.00 0.63", "In 37 (5 O, was 6 O) 2.85 269 284 283 301 0.87", "O 95 (In2Zn2) 2.87 2.17 2.44 2.26 2.53 0.83", "O 157 (In4) 2.92 1.17 1.84 1.69 1.95 0.46", "In 39 (6 O) 2.92 94 85 86 88 0.87", "O 130 (In2Ga2) 2.93 4.11 3.41 3.36 3.38 0.67", "O 98 (In3Zn) 2.96 1.50 2.08 1.87 2.26 0.42", "Zn 61 (4 O) 3.07 -15.5 -13.6 -13.8 -14.1 0.58", "O 76 (In3Ga) 3.12 -3.12 2.54 -2.42 2.68 0.97", "O 73 (In2Zn) 3.13 4.52 5.09 4.69 5.36 0.31", "In 32 (5 O) 3.31 54 67 -67 69 0.99", "O 107 (In4) 3.36 -2.13 -2.12 -1.98 -2.26 0.28", "O 136 (InGa2Zn) 3.39 1.75 1.58 1.58 1.55 0.14", "O 118 (In3Zn) 3.42 2.26 2.19 2.03 2.22 0.82", "O 89 (In2GaZn) 3.52 -1.75 -2.25 -2.08 -2.44 0.11", "Zn 69 (5 O) 3.63 15.8 -16.5 -17.1 -17.2 0.95", "O 117 (In3) 3.76 6.07 5.86 5.46 6.15 0.66", "Zn 63 (5 O) 3.77 13.5 14.2 14.8 14.9 0.70", "O 149 (In4) 3.88 -2.06 -2.57 -2.47 -2.68 0.57"]}, "run_times": ["r²SCAN ground state, with core levels and field gradients, in VASP, 2 runs (174 atoms): 749 to 901 s each on 16 vCPUs (AMD EPYC).", "LAK ground state, with core levels and field gradients, in VASP (174 atoms): 919 s on 16 vCPUs (Intel Xeon).", "HSE06 ground state, with core levels and field gradients, in VASP (174 atoms): 2,735 s on 16 vCPUs (Intel Xeon)."]}